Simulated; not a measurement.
{"formula": "RbLiNd2Mo4O16", "space_group": "C2/c", "property": "elastic stiffness", "method": {"name": "r²SCAN, from the stresses under small strains with the atoms relaxed, at 0 K", "program": "our DFT code", "known_error": "In our tests of r²SCAN on semiconductors and insulators without moments, the bulk modulus was typically 6% from the measured one (167 crystals), and the shear modulus 4%, mostly too high (57)."}, "notes": ["The remaining notes are on the crystal's structure and ground state.", "Nd is calculated as trivalent, with its 4f electrons held in the core, so their moment and levels are left out. Its PAW file is pslibrary's, regenerated with an added f projector that was set by agreement with VASP.", "The gap in r²SCAN is usually too narrow, but the 4f levels that are left out, above all Pr's and Tb's, can really lie inside a wide gap, and make the real one narrower still."], "caution": "Some of these results are doubtful; see the notes after them.", "structure": {"cell": {"a": 5.32, "b": 13.006, "c": 19.64, "beta": 93.24}, "sites": [["Rb", "4e", 0, 0.0343, 0.25], ["Li", "4e", 0, 0.3152, 0.25], ["Nd", "8f", 0.0007, 0.1464, 0.4664], ["Mo", "8f", 0.01, 0.2527, 0.6495], ["Mo", "8f", 0.0164, 0.4379, 0.093], ["O", "8f", 0.106, 0.4075, 0.3296], ["O", "8f", 0.1313, 0.1375, 0.8297], ["O", "8f", 0.1499, 0.3343, 0.0431], ["O", "8f", 0.169, 0.239, 0.5693], ["O", "8f", 0.2228, 0.4567, 0.6024], ["O", "8f", 0.2294, 0.2871, 0.7146], ["O", "8f", 0.2455, 0.0198, 0.54], ["O", "8f", 0.2366, 0.3444, 0.8651]], "relaxed_in": "r²SCAN", "starting_structure": "a calculated one from the Materials Project"}, "values": {"bulk_modulus_GPa": null, "shear_modulus_GPa": null, "young_modulus_GPa": null, "poisson_ratio": null, "elastically_stable": null, "elastic_constants_GPa": null, "density_g_per_cm3": 5.0}, "ground_state": {"method": "r²SCAN", "program": "our DFT code", "energy_above_hull_meV_per_atom": 0, "magnetic_order_without_4f_moments": "none"}, "notes_on_the_results": {"notes": ["A strain of about 1% moves atoms by up to 0.16 Å, too far for the stresses to be taken as linear in it, so there are no reliable elastic constants. The crystal is very soft along that motion, or unstable. Atoms of the site Li move furthest, one of them roughly along [20−1], under the strain ε₂ = −1%, ε₄ = +1.5% (x along a and y in the plane of a and b).", "A linear fit to the stresses all the same gives, in GPa, C₁₁ = 85.0, C₁₂ = 35.5, C₁₃ = 27.7, C₂₂ = 108, C₂₃ = 34.7, C₃₃ = 88.4, C₄₄ = 17.4, C₅₅ = 21.1, C₆₆ = 32.5, C₁₅ = 6.9, C₂₅ = 4.8, C₃₅ = 16.5, C₄₆ = −3.9 (atoms relaxed under strains of about 1%, x along a and y in the plane of a and b). Hill's mean of those gives a bulk modulus of 50.1 GPa and a shear modulus of 24.8 GPa. These numbers may be far off, and don't count as results."]}, "run_times": {"this_property": ["Our DFT code, r²SCAN relaxation in a fixed cell for the elastic constants, 2 runs (48 atoms, 40 k-points): 6 s (7 steps) and 8 s (9 steps) on one H100 GPU.", "Our DFT code, r²SCAN relaxation in a fixed cell for the elastic constants, 2 runs (48 atoms, 40 k-points, 7 steps): 2.7 to 3.3 min each on 4 vCPUs (Intel Xeon 6975P-C).", "Our DFT code, r²SCAN relaxation in a fixed cell for the elastic constants, 4 runs (48 atoms, 40 k-points): from 55 s (6 steps) to 2.6 min (10 steps) on 16 vCPUs (AMD EPYC), summing to 7.3 min.", "Together these used 2.4 vCPU-hours and 14 s of an H100."]}}